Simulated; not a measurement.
{"formula": "ZrSiO4", "space_group": "I4_1/a", "property": "point defect", "of": {"defect": "Nb on Zr's site"}, "method": {"name": "HSE06 supercell at one k-point, with the atoms held where r²SCAN left them after a search in PBEsol, and corrected for its size, with a higher spin's energy counted from its closed shell's by a second code", "program": "VASP 6.6.1, with our DFT code for the band gap and the permittivities, our DFT code for the energy of a higher spin against its closed shell, and pydefect 0.10.1 for the correction", "known_error": "Twenty donors' levels were 0.13 eV from measured ones on average, but the eight deeper than 0.1 eV were 0.3 off and the worst 1.2. None of those checks against measurement had a state whose energy was counted from its closed shell's by a second code, as one is here."}, "notes": ["Charges from +1 to −1 were calculated, in a supercell of 96 atoms whose images lie 9.5 Å apart. There, at one mean-value k-point, away from Γ, VASP relaxed eight defect structures with PBEsol, and then, with r²SCAN, the best at each charge that the defect held. A relaxation stops, often at its first step in the second functional, once it is predicted to gain under 4 meV more in the first or 8 meV in the second, and that gain is counted. One that runs out of steps may have up to 50 meV left. The size correction (after Kumagai and Oba) uses a static permittivity of 13.6 to 15.6 by axis.", "Where Nb has a partly filled d or f shell, its levels are less sure, since its structures and spins are r²SCAN's, and a hybrid too can misplace such a shell.", "The remaining notes are on the crystal's structure and ground state.", "The measured crystal that matches it was made under high pressure, and may be only metastable at normal pressure.", "A real form can lie above another if it is made at high pressure or temperature. DFT can also misrank two forms, as r²SCAN puts rutile above anatase, and hcp Co above bcc.", "The gap in r²SCAN is typically 20 to 30% too narrow, by our tests."], "caution": "Some of these results are doubtful; see the notes after them.", "values": {"host_band_gap_eV": 5.98, "stable_charges": [1, 0, -1], "transition_levels": [{"charges": "+1/0", "above_valence_band_eV": 3.08, "below_conduction_band_eV": 2.9}, {"charges": "0/-1", "above_valence_band_eV": 4.98, "below_conduction_band_eV": 0.99}]}, "structure": {"origin_choice": 2, "cell": {"a": 4.739, "c": 10.534}, "sites": [["Zr", "4a", 0, 0.25, 0.125], ["Si", "4b", 0, 0.25, 0.625], ["O", "16f", 0.1569, 0.0087, 0.2977]], "relaxed_in": "r²SCAN", "starting_structure": "a measured one from the Crystallography Open Database"}, "ground_state": {"method": "r²SCAN", "program": "our DFT code", "energy_above_hull_meV_per_atom": 69, "magnetic_order": "none"}, "notes_on_the_results": {"notes": ["VASP then ran HSE06 on three of the defect's structures and on the perfect cell, with the atoms held. Those are the states that were stable in r²SCAN or might become so, and the hybrid hasn't tested any other charge. The valence-band top is the perfect cell's highest level, moved by r²SCAN's step from its k-point to the true top, and the gap of 6.0 eV is HSE06's by our DFT code.", "As the Fermi level rises through the gap, the defect's charge goes from +1 to 0, then −1. (+1/0) lies 3.08 eV above the valence-band top and 2.90 eV below the conduction-band bottom. (0/−1) lies 4.98 eV above the valence-band top and 0.99 eV below the conduction-band bottom.", "At a charge of +1, it has 8 O at 2.07 to 2.23 Å, where Zr had 8 O at 2.15 to 2.27 Å. At a charge of 0, with one unpaired electron and 93% of the atoms' spin on one Nb, it has 8 O at 2.16 to 2.23 Å, where Zr had 8 O at 2.15 to 2.27 Å. At a charge of −1, with two unpaired electrons and 80% of the atoms' spin on one Nb, it has 8 O at 2.22 to 2.32 Å, where Zr had 8 O at 2.15 to 2.27 Å.", "Where a closed shell's last filled and first empty orbitals lay close in energy and were at least partly localised, our DFT code relaxed it in r²SCAN both without spin and as a triplet. For the charge of −1, where they lay 0.28 eV apart, the triplet was then relaxed in VASP too, and there it lies 0.50 eV lower than the closed shell, and so takes its place. Our DFT code then ran HSE06 on both spins, each held at its own structure in r²SCAN. The higher spin's energy is VASP's for the closed shell plus our DFT code's difference, and its atoms' spins are our DFT code's, by Hirshfeld's partition. In HSE06 the triplet at −1 is 0.46 eV lower than the closed shell, and takes its place. No state with opposed spins and no net moment was sought.", "Each charge's spin was chosen in PBEsol, unless a triplet was run as above, and at a k-point that splits degenerate levels, so a higher one may be the true one. Only the nearest neighbours are listed, so longer bonds may be left out.", "HSE06 often makes so wide a gap too narrow, by a few tenths of an eV or, in the widest, by over 2 eV, so levels may lie further from one edge or both than is given, and one just inside the true gap may be missed.", "The remaining notes are on the crystal's structure and ground state.", "The crystal lies 69 meV per atom above another structure of this formula, a measured one (COD 9005518) in space group I4_1/amd."]}, "run_times": {"this_property": ["Our DFT code, r²SCAN single point (12 atoms, 75 k-points): 5 s on 4 vCPUs (AMD EPYC).", "Our DFT code, HSE06 single point with band energies (12 atoms, 4×4×4 k-mesh, bands at 2 k-points): 21 s on 16 vCPUs (AMD EPYC).", "Our DFT code, r²SCAN single point with band energies (12 atoms, 147 k-points, bands at 4 k-points): 6 s on 4 vCPUs (AMD EPYC).", "Our DFT code, r²SCAN DFPT Γ-point phonons, permittivity and Born charges with their ground state (12 atoms, 75 k-points, further k-points of its own for the field's response): 12 s on 16 vCPUs (AMD EPYC).", "pydefect, finite-size charge corrections, 13 runs: 2 to 5 s each on 4 vCPUs, summing to 36 s.", "Our DFT code, r²SCAN relaxation of a supercell's atoms, to compare its spins, 2 runs (96 atoms, 1 k-point): 73 s (2 steps) and 4.2 min (spin-polarised, 4 steps) on 4 vCPUs (Intel Xeon).", "Our DFT code, HSE06 single point of a supercell, to compare its spins, 2 runs (96 atoms, 1 k-point): 2.4 min and 3.9 min (spin-polarised) on 4 vCPUs (Intel Xeon).", "Its runs, timed or not, include those on the perfect crystal, and the semilocal search for the defect's structures."]}}